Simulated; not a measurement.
{"material": "amorphous Sb₃₁Ge₁₁S₃₃Se₂₅", "nominal_atomic_percent": {"Ge": 11.0, "S": 33.0, "Sb": 31.0, "Se": 25.0}, "how_its_cells_were_made": "A learned potential (a NEP) cooled 6 melts of about 100 atoms (starting temperature 1200 K) at 0.7 K/ps, under 0.3 GPa, and another, PET-MAD, annealed them. VASP, in r²SCAN+rVV10 without spin, then relaxed each glass's atoms and volume at 0 K. The melts were cooled under a load, which was chosen to bring six trial glasses near their measured densities. So fast a quench leaves more disorder than a real glass has, and the composition may really crystallise or unmix.", "cell": "Number 3 of 6. One cell's values scatter about the glass's.", "atoms_in_the_cell": {"Ge": 11, "S": 32, "Sb": 30, "Se": 24}, "structure": {"method": "A learned potential's quench, last relaxed in r²SCAN+rVV10 by our DFT code.", "cubic_cell_side_angstrom": 14.198, "positions_angstrom": {"Ge": [[7.14, 6.61, 8.41], [4.68, 6.39, 3.22], [0.37, 2.2, 12.41], [12.56, 10.11, 6.24], [3.92, 8.2, 8.94], [13.92, 4.62, 10.37], [13.25, 11.34, 11.62], [6.96, 3.9, 3.0], [6.54, 11.89, 14.13], [10.44, 12.11, 3.89], [13.95, 1.92, 6.0]], "S": [[12.24, 4.29, 0.11], [3.0, 7.22, 10.7], [8.47, 2.78, 4.21], [14.05, 6.18, 11.96], [9.07, 4.12, 12.56], [8.19, 4.79, 7.72], [0.74, 0.74, 7.62], [9.73, 0.53, 8.57], [5.84, 0.77, 5.14], [1.26, 3.02, 10.52], [5.52, 4.73, 4.48], [13.56, 0.44, 4.38], [3.19, 10.45, 3.79], [4.22, 12.41, 13.31], [12.78, 7.91, 5.85], [4.31, 13.08, 7.81], [9.77, 14.04, 4.84], [6.66, 10.08, 12.56], [7.48, 11.93, 7.03], [8.78, 11.34, 2.61], [11.9, 3.7, 10.43], [4.66, 1.77, 12.49], [1.09, 10.82, 10.86], [14.12, 11.4, 5.42], [12.84, 10.18, 8.45], [5.91, 8.2, 3.48], [2.42, 13.83, 4.61], [6.12, 2.27, 1.73], [4.84, 12.88, 2.12], [0.09, 5.77, 8.52], [13.5, 11.36, 13.82], [9.68, 13.93, 12.06]], "Sb": [[11.61, 13.33, 0.42], [10.19, 6.22, 7.21], [1.74, 3.2, 2.75], [4.65, 12.85, 4.58], [2.83, 11.51, 1.59], [5.36, 10.87, 6.97], [0.86, 11.27, 8.37], [4.23, 10.19, 12.25], [11.66, 9.29, 14.03], [7.71, 2.91, 10.81], [1.16, 9.21, 4.44], [5.49, 4.5, 11.53], [11.85, 2.55, 12.61], [7.74, 0.8, 2.97], [7.32, 0.53, 12.55], [11.25, 3.29, 2.18], [13.62, 1.6, 2.23], [6.55, 0.1, 7.61], [11.63, 7.61, 3.68], [9.55, 11.32, 0.25], [0.93, 5.97, 2.12], [4.1, 0.36, 10.46], [2.9, 1.22, 6.44], [11.34, 0.06, 6.77], [10.13, 12.74, 10.0], [6.51, 6.16, 14.08], [0.58, 7.66, 10.07], [3.02, 1.05, 0.02], [6.33, 9.08, 1.12], [9.61, 6.22, 11.47]], "Se": [[11.78, 2.63, 6.62], [3.74, 9.16, 0.56], [2.49, 6.55, 4.2], [2.11, 9.0, 7.58], [4.94, 2.2, 8.91], [12.42, 12.15, 2.64], [0.04, 8.93, 2.21], [8.72, 8.3, 7.96], [8.2, 5.42, 1.71], [13.04, 5.4, 3.55], [12.67, 13.34, 10.47], [1.45, 3.48, 5.5], [9.61, 6.25, 4.72], [11.52, 9.71, 11.45], [4.3, 5.48, 1.07], [4.96, 6.66, 7.45], [5.51, 9.87, 9.44], [1.8, 3.36, 14.0], [9.81, 1.2, 1.08], [10.34, 10.6, 5.73], [9.45, 7.57, 13.62], [6.91, 6.7, 10.81], [1.23, 0.0, 12.64], [6.46, 13.31, 10.53]]}}, "density": {"method": "The volume that VASP's r²SCAN+rVV10 gave after the learned potential's quench.", "known_error": "It was about 4% under the measured density in 32 chalcogenide glasses and films.", "g_per_cm3": 4.28}, "thermal_conductivity": {"method": "Calculated by the harmonic theory of Allen and Feldman, in r²SCAN+rVV10 without spin, by our plane-wave PAW DFT code. That relaxed the cell's atoms again at its volume, to 0.003 eV/Å, and found its force constants by perturbation theory, at 300 eV and Γ. They were interpolated to 4×4×4 wavevectors. The long-ranged forces of the Born charges are left out in this cell, and the levels there are smeared by 0.05 eV. A mode's diffusivity sums its couplings to the others by the heat flux, and we gave that sum's delta function a Gaussian's standard deviation of 0.45 meV, which is four spacings of the lower half of the modes. The modes have Bose–Einstein statistics, and the structure is frozen at every temperature. Anharmonicity, the long free paths of sound waves, any electrons' heat and a film's interfaces are left out.", "known_error": "It usually reads low, and it failed its check on changes. For about 35 chalcogenide glasses and films at room temperature, it gave a median of about 0.75 of the measured value, and 0.6 to 1.15 for eight in ten. Most bulk selenides read about 0.7, as did Ge₂Sb₂Te₅, the best-measured film, while one laboratory's films and two Te-rich glasses mostly read high. It followed the changes among bulk Ge–Ga–Se glasses, but among like tellurides it did worse than assuming none. Other temperatures are unchecked, and many such glasses soften or crystallise below 600 K.", "cautions": ["Some of these results are doubtful; see the notes after them."], "at_300_k_w_per_m_k": 0.154, "along_x_y_and_z_at_300_k_w_per_m_k": [0.159, 0.142, 0.163], "by_temperature_w_per_m_k": {"100 K": 0.137, "150 K": 0.147, "200 K": 0.151, "250 K": 0.153, "300 K": 0.154, "400 K": 0.156, "500 K": 0.156, "600 K": 0.157}, "notes_on_the_results": {"cautions": ["In this cell, some interpolated modes away from Γ are imaginary, and are left out.", "Its response to a field was very uneven, or off by over 10% by the program's estimate, so it was run again without the field."]}}, "run_times": ["r²SCAN+rVV10 relaxation, perturbation theory with a field and Allen–Feldman sums in our DFT code (97 atoms): 802 s on 16 vCPUs (AMD EPYC).", "r²SCAN+rVV10 relaxation, perturbation theory and Allen–Feldman sums in our DFT code (97 atoms): 615 s on 16 vCPUs (AMD EPYC)."]}